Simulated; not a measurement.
{"formula": "Sr3Mg2Cu2As4", "space_group": "P-3m1", "property": "surface energy and band edges", "of": {"face": "(1 0 -1 2)", "terminations": ["Sr, with Cu at 0.23 Å beneath it as cut", "Cu, with Mg at 0.50 Å beneath it as cut"]}, "method": {"name": "r²SCAN on a slab", "program": "dft"}, "notes": ["The cut breaks 9.2 Sr–As (3.18 to 3.27 Å), 2.6 Cu–As (2.49 Å) and 2.6 Mg–As (2.63 Å) bonds per nm², for the two new faces together.", "The slab's two sides differ, so its energy and stress are their means, and any pair of numbers is in the order of the terminations.", "The slab is bare and stoichiometric. A learned potential (PET-OMat) chose its cut."], "caution": "Some of these results are doubtful; see the notes after them.", "values": {"mean_surface_energy_J_per_m2": null, "ionisation_energy_eV": null, "electron_affinity_eV": null}, "structure": {"cell": {"a": 4.317, "c": 15.979}, "sites": [["Sr", "1a", 0, 0, 0], ["Sr", "2c", 0, 0, 0.265], ["Mg", "2d", "1/3", "2/3", 0.4405], ["Cu", "2d", "1/3", "2/3", 0.867], ["As", "2d", "1/3", "2/3", 0.1325], ["As", "2d", "1/3", "2/3", 0.6113]], "relaxed_in": "r²SCAN", "starting_structure": "a calculated one from the Alexandria database", "slab": {"atoms": 66, "thickness_A": 20.3, "surface_cell": {"a": 4.32, "b": 17.64, "gamma": 90.0}}}, "ground_state": {"method": "r²SCAN", "program": "dft", "energy_above_hull_meV_per_atom": 7, "magnetic_order": "none"}, "notes_on_the_results": {"notes": ["As cut, the slab has an electric field inside, from a polar cut or from charge that passes between its sides, and it wasn't relaxed. Another termination of this face needn't have one. Such a field tilts a slab's levels, and makes its energy depend on its thickness. So its figures are unreliable, and none is given as a value.", "The remaining notes are on the crystal's structure and ground state.", "At its size, the gap in r²SCAN is typically 20 to 40% too narrow, by our tests, and can be under half the real one."], "on_the_method": {"known_error": "None applies, since it gives no value."}}, "run_times": {"this_property": ["The learned potential PET-OMat, first guess at the structure, which DFT may not use (11 atoms): 9 s on 4 vCPUs (AMD EPYC).", "The learned potential PET-OMat, screening and relaxations of candidate slabs, 4 runs (at most 128 atoms): from 21 s (1 face) to 4.9 min (13 faces) on 16 vCPUs, summing to 8.1 min.", "r²SCAN relaxation in a fixed cell (11 atoms, 36 k-points, cell with vacuum, 4 steps): 15 s on 4 vCPUs (AMD EPYC).", "r²SCAN relaxation in a fixed cell, 6 runs (cell with vacuum): from 11 s (22 atoms, 36 k-points, 2 steps) to 3.8 min (132 atoms, 6 k-points, 5 steps) on 16 vCPUs (AMD EPYC), summing to 11 min.", "r²SCAN single point, 6 runs: from 7 s (11 atoms, 16 k-points, cell with vacuum) to 30 s (11 atoms, 140 k-points) on 4 vCPUs (AMD EPYC), summing to 1.8 min.", "r²SCAN single point, 11 runs: from 16 s (22 atoms, 80 k-points) to 4.2 min (66 atoms, 52 k-points, cell with vacuum) on 16 vCPUs (AMD EPYC), summing to 18 min.", "r²SCAN single point with band energies, 2 runs (cell with vacuum): 15 s (22 atoms, 49 k-points, bands at 16 k-points) and 8.3 min (132 atoms, 8 k-points, bands at 14 k-points) on 16 vCPUs (AMD EPYC).", "r²SCAN single point with band energies (11 atoms, 98 k-points, bands at 1 k-point): 10 s on 4 vCPUs (AMD EPYC).", "HSE06 single point with band energies (11 atoms, 98 k-points, bands at 1 k-point): 30 s on 16 vCPUs (AMD EPYC).", "HSE06 single point with band energies (11 atoms, 98 k-points, bands at 1 k-point): 44 s on 16 vCPUs (AMD EPYC).", "HSE06 single point, 3 runs (cell with vacuum): from 15 s (11 atoms, 16 k-points) to 6.0 min (88 atoms, 2 k-points) on 16 vCPUs (AMD EPYC), summing to 11 min.", "Together these used 15 vCPU-hours.", "These runs were for 4 cuts of its faces together."]}}